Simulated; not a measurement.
{"formula": "TiNI", "space_group": "Pmmn", "property": "point defect", "of": {"defect": "N vacancy"}, "method": {"name": "HSE06 supercell at one k-point, with the atoms held where r²SCAN+rVV10 left them after a search in PBEsol, and corrected for its size", "program": "VASP 6.6.1, with our DFT code for the band gap and the permittivities, and pydefect 0.10.1 for the correction", "known_error": "Seven anion vacancies' levels were 0.5 eV from measured ones on average; those tests had no host whose gap r²SCAN closes."}, "caution": "Some of these results are doubtful; see the notes after them.", "structure": {"origin_choice": 2, "cell": {"a": 3.521, "b": 3.928, "c": 9.026}, "sites": [["Ti", "2a", 0.25, 0.25, 0.0777], ["N", "2b", 0.25, 0.75, 0.0342], ["I", "2b", 0.25, 0.75, 0.6796]], "relaxed_in": "r²SCAN+rVV10", "starting_structure": "a measured one from the Crystallography Open Database"}, "values": {"host_band_gap_eV": 0.55, "stable_charges": [3, 2, 1, 0], "further_charges_may_be_stable": true, "transition_levels": [{"charges": "+3/+2", "above_valence_band_eV": 0.35, "below_conduction_band_eV": 0.19}, {"charges": "+2/+1", "above_valence_band_eV": 0.43, "below_conduction_band_eV": 0.12}, {"charges": "+1/0", "above_valence_band_eV": 0.55, "below_conduction_band_eV": 0.0, "kind": "shallow donor"}]}, "ground_state": {"method": "r²SCAN+rVV10", "program": "our DFT code", "energy_above_hull_meV_per_atom": 0, "magnetic_order": "none"}, "notes_on_the_results": {"notes": ["Charges from +3 to +1 were calculated, in a supercell of 48 atoms whose images lie 10.6 Å apart. There, at one mean-value k-point, away from Γ, VASP relaxed six defect structures with PBEsol, and then, with r²SCAN+rVV10, the best at each charge that the defect held. A relaxation stops, often at its first step in the second functional, once it is predicted to gain under 4 meV more in the first or 8 meV in the second, and that gain is counted. One that runs out of steps may have up to 50 meV left. The size correction (after Kumagai and Oba) uses a static permittivity of 7 to 73 by axis, from our DFT code's perturbation theory with r²SCAN. That functional gives this crystal a direct gap of only 0.07 eV, so the permittivity is a rough one, from a coarse k-mesh that avoids the points of high symmetry.", "VASP then ran HSE06 on three of the defect's structures and on the perfect cell, with the atoms held. Those are the states that were stable in r²SCAN or might become so, and the hybrid hasn't tested any other charge. The valence-band top is the perfect cell's highest level, moved by r²SCAN's step from its k-point to the true top, and the gap of 0.5 eV is HSE06's by our DFT code. Spin–orbit coupling is left out, and may narrow that gap by up to a few tenths of an eV.", "As the Fermi level rises through the gap, the defect's charge goes from +3 to +2, then +1, then 0. (+3/+2) lies 0.35 eV above the valence-band top and 0.19 eV below the conduction-band bottom. (+2/+1) lies 0.43 eV above the valence-band top and 0.12 eV below the conduction-band bottom. (+1/0) is shallow: no supercell had that charge, and a hydrogen-like model with a calculated band mass of 0.31 free-electron masses binds it by under 0.01 eV. No negative state was found to be stable in the gap.", "Counting from the valence-band top, the study from r²SCAN+rVV10's energies, in the same gap, has (+3/+2) at 0.29 eV; (+2/+1) at 0.38 eV; (+1/0) shallow, under 0.01 eV from the conduction-band bottom by a hydrogen-like model. Not all of that study's levels are settled.", "At a charge of +3, its 4 nearest Ti (at first 2.00 to 2.03 Å away) move about 0.3 Å outwards. At a charge of +2, with one unpaired electron and 70% of the atoms' spin on four Ti, its 4 nearest Ti (at first 2.00 to 2.03 Å away) move about 0.2 Å outwards. At a charge of +1, its 4 nearest Ti (at first 2.00 to 2.03 Å away) move about 0.15 Å outwards.", "No run was made at a charge of 0, so a deeper state there isn't ruled out. No run was made at a negative charge, since the search stops where PBEsol shows no level of the defect's own for more electrons, so such a state isn't ruled out. Not every starting structure settled in the search for a distortion that traps an electron at a charge of +3, so a lower state at a charge of +2 may have been missed.", "With so narrow a gap in r²SCAN the bands are far from parabolic, so the band mass is rough, and so is a shallow level's depth.", "A shallow level's depth isn't the hybrid's own, since the model takes its mass and permittivity from the study in r²SCAN. The charge +2 is stable by only 0.04 eV, which is within this method's error, so it may not be stable at all.", "The remaining notes are on the crystal's structure and ground state.", "In r²SCAN+rVV10, a gap as narrow as this crystal's is often half the real one, or less."]}, "run_times": {"this_property": ["Our DFT code, r²SCAN single point, 2 runs (6 atoms): 8 s (80 k-points) and 13 s (720 k-points) on 4 vCPUs (AMD EPYC).", "Our DFT code, r²SCAN single point with band energies (6 atoms, 336 k-points, bands at 303 k-points): 7 s on 16 vCPUs (AMD EPYC).", "Our DFT code, r²SCAN single point with band energies, 2 runs (6 atoms, 336 k-points): 9 s (bands at 4 k-points) and 14 s (bands at 15 k-points) on 4 vCPUs (AMD EPYC).", "Our DFT code, HSE06 single point with band energies, 2 runs (6 atoms, 120 k-points): 52 s (bands at 2 k-points) and 69 s (bands at 4 k-points) on 16 vCPUs (AMD EPYC).", "Our DFT code, HSE06 single point (6 atoms, 120 k-points): 35 s on 16 vCPUs (AMD EPYC).", "Our DFT code, r²SCAN single point with band energies (6 atoms, 160 k-points, bands at 4 k-points): 9 s on 4 vCPUs (AMD EPYC).", "Our DFT code, r²SCAN DFPT permittivity and Born charges with their ground state (6 atoms, 64 k-points): 3.2 min on 4 vCPUs (AMD EPYC).", "Our DFT code, r²SCAN DFPT Γ-point phonons with their ground state (6 atoms, 64 k-points): 6.9 min on 4 vCPUs (AMD EPYC).", "pydefect, finite-size charge corrections, 12 runs: 2 to 3 s each on 4 vCPUs (AMD EPYC), summing to 32 s.", "Its runs, timed or not, include those on the perfect crystal, and the semilocal search for the defect's structures."]}}